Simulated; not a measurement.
{"formula": "C2H3MnN9O", "space_group": "P2_1/c", "property": "magnetocrystalline anisotropy and orbital moments", "method": {"name": "r²SCAN with spin–orbit coupling, in the projected form, by second variation, without the spins' canting", "program": "dft", "known_error": "On insulators with first-row d³ or high-spin d⁵ ions in our tests, it missed the measured anisotropy by up to 0.35 meV per magnetic atom. On eight of those in the DFT code, second variation missed by up to 0.13 meV, which was half of that crystal's measured value, and gave the wrong sign for one with a tiny anisotropy. r²SCAN has no unique form for spins that can tilt. On 60 random magnets with small cells, in the DFT code but with older PAW data and coarser k-meshes, the spin–orbit part in its multicollinear form, which we trust less, differed from the projected form's by a median of 21%, and had the other sign for 6."}, "notes": ["The anisotropy is for 0 K, and includes the dipolar energy.", "The remaining notes are on the crystal's structure and ground state.", "Without a U, the gap in r²SCAN+rVV10 of a compound with moments on an open d shell can be several times too narrow.", "r²SCAN+rVV10 can choose the wrong magnetic order, or give one to a crystal that really has none."], "caution": "The crystal's structure or ground state is in some doubt; see the notes after the results.", "values": {"anisotropy_constant_MJ_per_m3": 0.022, "anisotropy_energy_meV_per_magnetic_atom": 0.021, "easy_axis": "[1 0 0.10]", "hard_axis": "[102]", "direction_is_clear_of_the_known_error": false}, "structure": {"cell": {"a": 6.246, "b": 9.622, "c": 11.51, "beta": 115.73}, "sites": [["Mn", "4e", 0.1645, 0.1639, 0.1299], ["C", "4e", 0.1598, 0.5576, 0.9373], ["C", "4e", 0.3157, 0.725, 0.1092], ["O", "4e", 0.3335, 0.1828, 0.0006], ["N", "4e", 0.0113, 0.1334, 0.6532], ["N", "4e", 0.028, 0.0621, 0.2664], ["N", "4e", 0.0886, 0.0543, 0.7601], ["N", "4e", 0.1805, 0.6653, 0.5505], ["N", "4e", 0.1874, 0.0643, 0.3907], ["N", "4e", 0.2907, 0.5937, 0.0626], ["N", "4e", 0.272, 0.5615, 0.6366], ["N", "4e", 0.4484, 0.6064, 0.7396], ["N", "4e", 0.4855, 0.7412, 0.7258], ["H", "4e", 0.264, 0.1231, 0.9235], ["H", "4e", 0.3008, 0.2223, 0.4632], ["H", "4e", 0.3933, 0.5178, 0.1253]], "relaxed_in": "r²SCAN+rVV10", "starting_structure": "a measured one from the Crystallography Open Database"}, "ground_state": {"method": "r²SCAN+rVV10", "program": "dft", "energy_above_hull_meV_per_atom": 230, "magnetic_order": "antiferromagnetic"}, "notes_on_the_results": {"notes": ["In the calculated order, spins are parallel out to 4.22 Å, and opposed in all of the Mn–Mn pairs at 5.99 Å and in all at 6.19 Å. The real crystal's pattern can be another.", "Spin–orbit coupling is added to the collinear state by second variation. In r²SCAN the spin moments within atomic spheres are Mn ±4.21 μB. Without spin–orbit coupling, and on a rough k-mesh, the gap is about 2.9 eV.", "The easiest direction comes out as [1 0 0.10]. Spins along b cost 0.0213 meV per magnetic atom more, and along [102], the hardest, 0.0374. The barrier between the first two is K = 0.0219 MJ/m³. K is less than semilocal functionals usually miss by in an insulator, so which direction is easier isn't settled.", "In meV per magnetic atom, the energy along b less that along [1 0 0.10] is made of +0.0165 from spin–orbit coupling in second variation and +0.0048 from the dipolar fields between the atoms (without a sample's shape). Half the change in each element's spin–orbit energy is Mn +0.0196, C +0.0003, O −0.0028, N +0.0000, H +0.0000. That splits what two elements cause together equally between them, and would add up to the first part if second order were exact.", "Orbital moments projected on orthogonalised (Löwdin) atomic orbitals are all under 0.002 μB.", "The dipolar part is summed over the spin density of the run without spin–orbit coupling. It leaves out each atom's field on itself, taking an atom to be all the points that lie nearest to it. With touching spheres as the atoms, it would be +0.0029 meV per magnetic atom, in place of +0.0048.", "In its projected form, r²SCAN sees the spin density only along the direction that is being tested, so a tilt of the spins away from that direction has no exchange field. Symmetry lets the spins cant when they lie along some of these directions. The projected form leaves out the energy of that canting, which can exceed the whole anisotropy, and reverse its sign. Second variation in the multicollinear form, which includes canting but can also give an ion a false anisotropy, above all one of spin ½, would make the whole energy along b less that along [1 0 0.10] +0.0192 meV per magnetic atom, in place of +0.0213.", "The finest k-mesh has 128 points, with a smearing of 0.05 eV. The directions are compared by their free energies at that smearing. The PAW data and the cutoff, of 594 eV, are the defaults of the DFT code.", "The remaining notes are on the crystal's structure and ground state.", "Its volume ends 5% smaller than in the measured structure from which it began."]}, "run_times": {"this_property": ["r²SCAN single point (64 atoms, 16 k-points, spin-polarised): 82 s on 8 vCPUs (Intel Xeon).", "NumPy and SciPy, dipolar sum over the spin density: 2.0 min on 8 vCPUs (Intel Xeon).", "r²SCAN single point with force-theorem magnetic anisotropy, continued from the converged state, 3 runs (64 atoms, 16 k-points, spin-polarised): from 3.8 min to 14 min (128-point k-mesh for the non-self-consistent bands) on 8 vCPUs (Intel Xeon), summing to 28 min.", "Together these used 4.2 vCPU-hours."]}}